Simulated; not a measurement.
{"film": "amorphous In–Ga oxide (In:Ga = 3:1)", "defect": "one added H", "method": "Plane-wave PAW DFT in VASP 6.6.1, with the potentials In_d, Ga_d_GW, Zn, O and H, at 450 eV, in a periodic amorphous cell of about 72 metal atoms, made self-consistent at the one k-point (¼, ¼, ¼). Each run begins with a rough one in PBEsol, which in a charged cell gives a BRMIX warning, as it starts from neutral atoms. Every run is a single point at a structure that r²SCAN relaxed in our DFT code, in a cell that a learned potential had quenched. A defect's structure is a minimum from a search about one site. It needn't be the lowest there, nor its charge the stable one. The cell has one defect for about 100 O, and a uniform background cancels any charge. Its O are matched to the perfect film's by the least movement, which also names any vacant site, and a distance from the defect is from the nearest of that site and its H. r²SCAN and LAK are meta-GGAs, and HSE06 is a screened hybrid. A shift is a core electron's binding energy, as XPS sees it, less its element's mean in the perfect cell. An initial-state shift has no hole, and is that of the depth of r²SCAN's 1s level, for the metals too. A shift with the hole comes from the cost in total energy of taking an electron from one atom's O 1s, In 3d, Ga 2p or Zn 2p shell and out of the cell, while the valence electrons relax, without spin, and the atoms and the other core electrons are held. That cost less the 1s level's depth is set against its mean over eight O, or two atoms of that metal, drawn at random from the perfect cell, and the difference is added to the initial-state shift. A defect's cell is aligned with the perfect one on the levels of the half of the atoms that lie furthest from the defect. The atoms described are any hydroxyl's O, the nearest metal to any H on metal and, where electrons are trapped, the nearby metal or pair of metals whose spheres gain most s electrons in r²SCAN. Beside an H, those must also match the metals that hold the electrons in our DFT code. If that leaves no O or no metal, the most changed one is added, which is that within 4 Å whose 1s level the defect moves most, up or down. In, Ga and Zn count as bonded to O within 2.65, 2.35 and 2.5 Å, and to H within 2.45, 2.2 and 2.25, and H to O within 1.3.", "film's_making": "The film is modelled by 8 cubic, periodic and stoichiometric cells of 180 atoms, with no surface and no hydrogen of their own. A learned potential cooled each from a melt, at 10 K/ps from 1,900 to 700 K, at no pressure. r²SCAN relaxed the cells to zero pressure, though a cube keeps a shear stress of about 1 GPa, and aged them: it put a vacancy (neutral, and +2) or a proton at each O, or a hydride beside each metal atom, relaxed, undid that and relaxed again, and kept any form that was over 0.04 eV lower with no O–O or metal–metal bond. A wider search can still find lower ones. A sputtered or ALD film isn't made so, and its structure may differ.", "known_errors": "An initial-state shift can have the wrong sign beside a defect: in our first 450 or so defects, r²SCAN's hole added 0.4 to 1.0 eV at a hydroxyl, and took 0.3 to 1.0 eV from a metal with trapped electrons, 0.2 ± 0.1 from a hydride's metal and 0.1 ± 0.2 from an O beside a vacancy. Beside a charged defect that was alone, with no free carriers, the shifts would be roughly 0.2 eV higher for each positive charge and lower for each negative one, which can be 100% of them, and that isn't added. The few drawn atoms leave the zero of the shifts with a hole unsure by about 0.04 eV, or 8% of a shift of 0.5 eV. In five defects' cells, a cutoff of 600 eV or four k-points moved r²SCAN's shifts by at most 0.01 eV, or 2% of their mean size. Between gases, such shifts were within about 5% of those of PySCF with all electrons, though each metal had only two or three gases. No larger cell was tried, and no second code has repeated a film.", "lab_check": "Against hydroxyls' measured O 1s shifts in eight crystalline hydroxides and oxyhydroxides, r²SCAN's were 14% (0.16 eV) off on average, mostly too small, which passes our bar of 25%. LAK's and HSE06's were 12% off. In amorphous InGaZnO₄, ZnGa₂O₄ and ZnAl₂O₄, seven separations of O 1s from a metal's line, less the same in that metal's own oxide, were 92% (0.23 eV) off in r²SCAN, which misses that bar, though the sources themselves scatter by 0.1 to 0.3 eV. The shifts of metal–metal bonds in GaSe and InSe had the right sign and were 33% too small, but are too few for a test. No shift at a vacancy or a hydride was checked.", "series": "XPS shifts: added H atoms in amorphous In–Ga oxide (In:Ga = 3:1)", "cell": {"name": "cell 4, site 89", "atoms_with_no_defect": "In54 Ga18 O108", "side_Å": 13.26, "film's_density_g/cm³": 6.51}, "charge": "−1", "hydrogen_is": "a hydroxyl", "atoms_within_4_Å_of_the_defect_or_described_below,_by_their_numbers_in_this_cell,_xyz_in_Å": "H 180: 0.00 0.00 0.00; O 173: -0.74 0.76 -0.06; O 161: 0.79 -1.03 0.23; Ga 61: -0.30 -2.42 -0.30; Ga 67: 2.45 -0.12 0.24; In 3: -2.05 -0.23 1.36; O 165: -1.94 -1.58 -0.30; In 26: 0.29 2.54 -0.40; In 47: -2.04 0.45 -1.77; O 106: 2.20 1.55 -0.61; O 89: 1.15 2.21 1.74; In 9: 0.91 -1.66 2.59; O 126: 2.50 -0.38 2.07; O 94: -1.08 2.40 -2.10; O 81: -1.06 -1.13 3.10; O 148: -1.21 -0.97 -3.11; O 164: 0.14 -3.28 1.26; O 116: -3.34 1.13 -0.05; O 166: -2.17 1.43 2.69; O 72: -0.22 -3.24 -1.95; O 167: -1.25 3.62 0.79; In 18: 3.21 -1.70 -1.54; O 80: 1.56 1.54 -3.30", "about_this_form": ["Its H is bonded as at charge +1, and metals nearby trap the two further electrons. Except in Ga-rich films with no In, such forms nearly always lie over their site's form at +1 in HSE06, even with the Fermi level at the conduction edge."], "atoms": [{"line": "O 1s of atom 173", "is": "a hydroxyl's O", "neighbours_(and_how_many_O_each_metal_has)": "In at 2.08 Å (6 O), In at 2.17 Å (6 O), In at 2.18 Å (6 O); H at 1.058 Å", "from_the_defect_Å": 1.06, "in_the_perfect_film": "Ga at 1.89 Å (5 O), In at 2.14 Å (6 O), In at 2.16 Å (6 O), In at 2.45 Å (6 O)", "moved_from_there_Å": 0.41, "initial-state_shift_in_r²SCAN_eV": 0.35, "of_which_the_change_from_the_perfect_film_eV": 0.36, "shift_with_the_hole_eV": {"r²SCAN": 0.76, "LAK": 0.82, "HSE06": 0.77}}, {"line": "In 3d of atom 18", "is": "a metal with a share of the trapped electrons", "neighbours": "O at 2.04, 2.10 and 2.13 Å; nearest metal Ga at 2.50 Å", "from_the_defect_Å": 3.95, "in_the_perfect_film": "O at 1.97, 2.03, 2.05 and 2.10 Å; nearest metal In at 3.06 Å", "moved_from_there_Å": 0.19, "s_electrons_gained_in_r²SCAN": 0.13, "initial-state_shift_in_r²SCAN_eV": 0.11, "of_which_the_change_from_the_perfect_film_eV": -0.14, "shift_with_the_hole_eV": {"r²SCAN": -0.31, "LAK": -0.38, "HSE06": -0.35}}, {"line": "Ga 2p of atom 67", "is": "a metal with a share of the trapped electrons", "neighbours": "O at 1.85, 1.89 and 1.90 Å; nearest metal In at 2.50 Å", "from_the_defect_Å": 2.46, "in_the_perfect_film": "O at 1.83, 1.87, 1.89, 1.89 and 2.21 Å; nearest metal In at 2.82 Å", "moved_from_there_Å": 1.12, "s_electrons_gained_in_r²SCAN": 0.11, "initial-state_shift_in_r²SCAN_eV": 0.32, "of_which_the_change_from_the_perfect_film_eV": 0.29, "shift_with_the_hole_eV": {"r²SCAN": -0.13, "LAK": -0.2, "HSE06": -0.16}}], "other_atoms_within_4_Å": {"columns": "the atom (and its neighbours), its distance from the defect in Å, its initial-state shift in r²SCAN, and the change in that from the perfect film, in eV", "rows": ["O 161 (InGa2) 1.32 -0.03 -0.39", "Ga 61 (4 O) 2.46 0.16 -0.07", "In 3 (6 O) 2.47 0.03 0.05", "O 165 (In3Ga) 2.52 -0.02 -0.13", "In 26 (6 O) 2.59 0.03 -0.17", "In 47 (6 O) 2.74 0.17 -0.01", "O 106 (InGa2) 2.76 0.24 0.13", "O 89 (In4, was In4Ga) 3.04 -0.15 -0.20", "In 9 (6 O) 3.21 0.32 0.24", "O 126 (In2Ga) 3.27 -0.04 0.00", "O 94 (In4) 3.37 0.36 -0.17", "O 81 (In4) 3.46 0.22 0.10", "O 148 (In2Ga) 3.48 -0.28 0.04", "O 164 (InGa2) 3.52 -0.19 0.00", "O 116 (In4) 3.53 0.37 -0.04", "O 166 (In3) 3.74 0.10 0.16", "O 72 (In2Ga2) 3.79 0.83 0.11", "O 167 (In4) 3.91 0.19 -0.07", "O 80 (In2Ga) 3.96 0.33 -0.01"]}, "initial-state_shifts_in_r²SCAN_of_the_cell's_107_O_other_than_a_hydroxyl's": {"mean_change_from_the_perfect_film_of_the_14_within_4_Å_eV": -0.03, "greatest_eV": {"here": 0.83, "at_the_same_sites_in_the_perfect_film": 0.73}, "number_over_+0.8_eV": {"here": 1, "at_the_same_sites_in_the_perfect_film": 0}}, "rough_addition_to_the_shifts_beside_the_defect_if_it_were_alone,_with_no_background_or_free_carriers,_as_a_point_charge_in_the_film's_calculated_static_permittivity_eV": -0.17, "mean_seconds_for_one_hole_on_16_vCPUs,_with_the_last_two_starting_from_r²SCAN's_orbitals": {"the start in PBEsol": 323, "r²SCAN": 502, "LAK": 758, "HSE06": 2739}, "run_times": ["r²SCAN ground state, with core levels and field gradients, in VASP, 2 runs (180 to 181 atoms): 552 to 628 s each on 16 vCPUs (AMD EPYC, Intel Xeon).", "single points with a core hole in r²SCAN, then LAK, then HSE06, in VASP, 3 runs (181 atoms): 3,917 to 5,003 s each on 16 vCPUs (AMD EPYC, Intel Xeon).", "LAK ground state, with core levels and field gradients, in VASP (181 atoms): 789 s on 16 vCPUs (Intel Xeon).", "HSE06 ground state, with core levels and field gradients, in VASP (181 atoms): 2,167 s on 16 vCPUs (Intel Xeon)."]}